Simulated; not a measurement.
{"formula": "BaZnPuO5", "space_group": "C2/c", "property": "relaxed structure and formation energy", "method": {"name": "r²SCAN", "program": "dft", "known_error": "On compounds of Pa to Cm in our tests, with or without rVV10, it missed over 50 measured formation enthalpies by 0.07 to 0.08 eV per atom and 147 volumes by 2.2% on average."}, "notes": ["A learned potential took the relaxation's first steps, and DFT finished it. No distortion of lower symmetry was looked for, except any that an order of spins or orbitals brings, so the crystal may be unstable against one.", "The values with spin–orbit coupling rest on a further run, with no atom moved and the spins started along c. All the others leave it out. With Pa to Cm we haven't tested the coupling's effect on the formation energy against measurement, and it can differ much between functionals and between programs.", "The hull is built from a list of measured and predicted phases of these elements, in the same method. Most of those were relaxed by a learned potential and then loosely by DFT, which in a few left the potential's cell as it was.", "In our tests the cohesive energies of Th to Cm missed by up to 1 eV per atom.", "The density takes Pu's mass number as 244.", "A label such as O1 counts that element's sites, in the structure's order.", "The formation energy is relative to bcc Ba, hcp Zn, distorted δ-Pu (not its usual form, antiferromagnetic in r²SCAN, unlike the real metal) and O₂ molecules.", "Our list of phases has no other structure of this formula, so none was compared.", "A partly filled 5f shell has several states in r²SCAN, and a calculation can end in one that is up to 0.1 eV per atom above the lowest, with another gap and another ranking of the magnetic orders.", "The moments on plutonium are the spins alone, without the orbital moment, which opposes the spin and is usually as large or larger. The real moments on plutonium, and their order, may be quite different, or they may vanish.", "Plutonium has no stable isotope, so this crystal is radioactive.", "Its gap is called direct or indirect in the zone of the magnetic cell, which is twice as large as the crystal's primitive cell and folds its bands. r²SCAN puts the filled 5f levels of plutonium too high and the empty ones too low, so the real gap may be much wider than r²SCAN's, as it was by 1.5 to 2 eV in our tests of three dioxides.", "With spin–orbit coupling a gap in r²SCAN is usually too narrow, so it needn't be nearer the real one than the gap without.", "r²SCAN can choose the wrong magnetic order, or give one to a crystal that really has none."], "caution": "Some of these results are doubtful; see the notes after them.", "values": {"formation_energy_eV_per_atom": -2.581, "energy_above_hull_meV_per_atom": 97, "cohesive_energy_eV_per_atom": 5.2, "band_gap_eV": 0.86, "gap_is_direct": false, "least_direct_gap_eV": 0.9, "density_g_per_cm3": 6.77, "volume_Å3_per_atom": 16.15, "magnetic_order": "antiferromagnetic", "kind_of_order_is_decided_in_this_method": true, "net_moment_μB_per_formula_unit": 0.0, "formation_energy_with_spin_orbit_eV_per_atom": -2.644, "band_gap_with_spin_orbit_eV": 0.72, "dimensions_of_bonding": 3, "is_polar": false, "nearest_neighbours_Å": {"Zn–O": 1.95, "Pu–O": 2.01, "Ba–O": 2.61}, "neighbours": {"Ba": "7 O at 2.61 to 2.87 Å", "Zn": "4 O (2 at 1.95 and 2 at 2.00 Å) [ZnO₄ tetrahedron, angles 97 to 114°]", "Pu": "6 O (2 at 2.01, 2 at 2.08 and 2 at 2.10 Å) [PuO₆ octahedron]", "O1": "2 Pu at 2.10 Å (146° apart) and 1 Ba at 2.61 Å", "O2": "1 Zn at 1.95 Å, 1 Pu at 2.08 Å and 2 Ba at 2.71 and 2.87 Å", "O3": "1 Zn at 2.00 Å, 1 Pu at 2.01 Å and 1 Ba at 2.69 Å"}, "shortest_distances_of_other_pairs_Å": {"Ba–Zn": 3.55, "Zn–Pu": 3.6, "Ba–Pu": 3.73}, "lowest_mixture_of_other_formulas": [{"formula": "BaPuO4", "space_group": "Pbcm", "share_of_atoms": 0.75, "formation_energy_eV_per_atom": -3.025, "structure_is_by_analogy": true}, {"formula": "ZnO", "space_group": "P6_3mc", "share_of_atoms": 0.25, "formation_energy_eV_per_atom": -1.636, "structure_is_from": "the Materials Project"}], "energy_above_that_mixture_meV_per_atom": 97}, "structure": {"cell": {"a": 7.257, "b": 9.767, "c": 8.013, "beta": 114.47}, "sites": [["Ba", "4e", 0, 0.33, 0.25], ["Zn", "4e", 0, 0.6939, 0.25], ["Pu", "4a", 0, 0, 0], ["O", "4e", 0, 0.0629, 0.25], ["O", "8f", 0.0925, 0.1979, 0.5955], ["O", "8f", 0.2093, 0.4414, 0.903]], "relaxed_in": "r²SCAN", "before_relaxation": {"source": "a calculated one from the Alexandria database", "space_group": "C2/c", "cell": {"a": 7.412, "b": 9.886, "c": 8.078, "beta": 115.31}, "sites": [["Ba", "4e", 0, 0.3289, 0.25], ["Zn", "4e", 0, 0.6935, 0.25], ["Pu", "4a", 0, 0, 0], ["O", "4e", 0, 0.0593, 0.25], ["O", "8f", 0.0894, 0.1979, 0.593], ["O", "8f", 0.2106, 0.4425, 0.9]]}}, "notes_on_the_results": {"notes": ["Through its 7 O, Ba shares edges with 2 Ba, 1 Zn and 4 Pu, and corners with 4 Zn. Through its 4 O, Zn shares an edge with 1 Ba, and corners with 4 Ba and 4 Pu. Through its 6 O, Pu shares edges with 4 Ba, and corners with 4 Zn and 2 Pu (Pu–O–Pu 146°).", "Its band edges weren't searched for again with spin–orbit coupling, so its gap with that may be too wide."]}, "run_times": {"relaxation_and_ground_state": ["The learned potential PET-OMat, first guess at the structure, which DFT may not use (16 atoms): 13 s on 4 vCPUs (AMD EPYC).", "r²SCAN single point, 5 runs (16 atoms): from 16 s (48 k-points, light settings) to 79 s (45 k-points, spin-polarised) on 4 vCPUs (Intel Xeon), summing to 4.8 min.", "r²SCAN single point, 19 runs (spin-polarised): from 22 s (16 atoms, 48 k-points, light settings) to 4.0 min (64 atoms, 16 k-points, light settings) on 16 vCPUs, summing to 26 min.", "r²SCAN single point (64 atoms, 16 k-points, spin-polarised, light settings): 6.0 min on 32 vCPUs (Intel Xeon).", "r²SCAN relaxation (16 atoms, 84 k-points, spin-polarised, 10 steps): 2.9 min on 16 vCPUs (Intel Xeon).", "r²SCAN single point with band energies, 3 runs (32 atoms, spin-polarised): from 84 s (24 k-points, bands at 12 k-points) to 5.8 min (90 k-points, bands at 154 k-points) on 16 vCPUs (Intel Xeon), summing to 12 min.", "r²SCAN+SOC single point with band energies (32 atoms, 24 k-points, bands at 12 k-points): 11 min on 16 vCPUs (Intel Xeon).", "Together these used 18 vCPU-hours."]}}